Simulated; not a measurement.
{"formula": "La3Te4", "space_group": "I-43d", "property": "relaxed structure and ground state", "method": {"name": "PBE0", "program": "dft", "in_general": "The crystal is relaxed with density functional theory in a plane-wave PAW code, using PBE0, a hybrid functional with a quarter of exact exchange, with spin. DFT starts from a learned potential's guess (PET-MAD or PET-OMat) where that lies near the starting structure, and from the starting structure too where the guess goes far. A few collinear magnetic orders are tried wherever a moment survives, and the relaxation keeps the starting symmetry unless such an order lowers it. All this is at 0 K, for perfectly ordered crystals, without zero-point energy, spin–orbit coupling, a Hubbard U or long-range dispersion forces. Here r²SCAN relaxes each crystal first and searches its magnetic orders. PBE0 then relaxes it again on a coarser k-mesh, and its energy is corrected to the usual mesh by the change that r²SCAN shows between the two. In HSE06, where we tested it, that leaves an error of about 2 meV per atom in an insulator, and up to 20 in a metal. Where both functionals give a crystal no moments and a gap of over 0.15 eV, and r²SCAN shows that the coarser mesh displaces its structure, that is corrected in the same way."}, "notes": ["PBE0 began from r²SCAN's result, and ran on a coarser k-mesh. Its energy is corrected to the usual mesh by the change that r²SCAN shows between the two, which in a metal leaves it uncertain by 5 to 20 meV per atom."], "structure": {"cell": {"a": 9.653}, "sites": [["La", "12a", 0.375, 0, 0.25], ["Te", "16c", 0.0757, 0.0757, 0.0757]], "relaxed_in": "PBE0", "starting_structure": "a measured one from the Crystallography Open Database", "before_relaxation": {"space_group": "I-43d", "cell": {"a": 9.619}, "sites": [["La", "12a", 0.375, 0, 0.25], ["Te", "16c", 0.083, 0.083, 0.083]]}}, "values": {"volume_Å3_per_atom": 32.12, "density_g_per_cm3": 6.85, "formation_energy_eV_per_atom": -1.855, "band_gap_eV": 0.0, "magnetic_order": "none"}, "measured": ["Measured at an unlisted temperature: a = 9.619 Å (Inorganic Materials (USSR) 1, 943, 1965; COD 1537887). The relaxed volume is 1.1% larger. In the measured cell, the relaxed fractional coordinates put every atom within 0.13 Å of its measured place."], "notes_on_the_results": {"notes": ["Relaxed La₃Te₄: space group I-43d, 14 atoms in the primitive cell, 32.12 Å³ per atom, 6.85 g/cm³", "Neighbours: La has 8 Te (4 at 3.26 and 4 at 3.42 Å). Te has 6 La (3 at 3.26 and 3 at 3.42 Å).", "DFT ends in this structure both from the starting structure and from a learned potential's guess.", "Formation energy: −1.855 eV per atom, from double hcp La (space group P6_3/mmc) and trigonal Te (space group P3_121).", "Magnetism: no moments. No lower state with moments came from a search in r²SCAN. PBE0 wasn't started with opposed spins, with which it often opens a gap in a salt whose d levels are partly filled. So such a state may lie lower.", "r²SCAN had relaxed the crystal to 32.74 Å³ per atom.", "Band gap (PBE0): none, so it is a metal."]}, "run_times": {"this_calculation": ["r²SCAN single point, 11 runs (14 atoms): from 10 s (5×5×5 k-mesh, light settings) to 24 s (6×6×6 k-mesh) on 4 vCPUs, summing to 3.0 min.", "r²SCAN single point, 4 runs (spin-polarised, light settings): from 22 s (14 atoms, 5×5×5 k-mesh) to 46 s (28 atoms, 54 k-points) on 16 vCPUs, summing to 2.2 min.", "r²SCAN relaxation (14 atoms, 5×5×5 k-mesh, 4 steps): 10 s on 16 vCPUs (AMD EPYC).", "r²SCAN relaxation (14 atoms, 32 k-points, 4 steps): 12 s on 4 vCPUs (AMD EPYC).", "r²SCAN+U single point, 11 runs (14 atoms): from 11 s (3×3×3 k-mesh, spin-polarised, light settings) to 32 s (128 k-points, spin-polarised, light settings) on 4 vCPUs, summing to 3.3 min.", "r²SCAN+U single point, 9 runs (spin-polarised): from 19 s (14 atoms, 5×5×5 k-mesh, light settings) to 3.6 min (28 atoms, 64 k-points, light settings) on 16 vCPUs, summing to 7.8 min.", "PBE0 relaxation (14 atoms, 3×3×3 k-mesh, 4 steps): 5.1 min on 16 vCPUs (Intel Xeon).", "Together these used 4.5 vCPU-hours."]}}